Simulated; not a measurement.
{"fragment": "Ir(C2H4)", "formula": "IrC2H4", "face": "IrSi(011)", "about": "Part of a network of reactions for the thermal atomic layer deposition of IrSi on itself. The slab was cut from the crystal at rev-vdW-DF2's lattice (a = 5.556, b = 3.295, c = 6.265 Å), and is 7.4 Å thick, with its lowest 50% of atoms held and Si outermost. In rev-vdW-DF2 it had the lowest surface energy, by only 1 to 3%, of 38 endings of 9 low-index faces that aren't polar, each in its smallest cell, at chemical potentials midway between those of the film's equilibria with its two neighbouring solids. In rev-vdW-DF2's tests of this slab with Cl, CO and an adatom, a finer k-mesh than the energies' moved an energy of adsorption by up to 0.03 eV (1.6%), and more held layers by 0.07 eV (4.1%), where the percentages are of those energies' mean size.", "method": "Plane-wave PAW DFT. rev-vdW-DF2 made the structures and vibrations, from starts that learned potentials proposed, and r²SCAN+rVV10, optB88-vdW and RPBE are single points on those structures. optB88-vdW is close kin to rev-vdW-DF2, so their agreement shows little, and RPBE has no dispersion, so it binds large fragments too weakly. A star marks what is adsorbed. Each fragment is alone in its cell on a clean face, where a film that grows is crowded and rough. Energies are electronic, with no zero-point energy unless they say so. The slab is Ir48Si48, with its lowest 48 atoms held, in a cell of 1.57 nm² by 25 Å, with a dipole correction. Its k-mesh is 2×2 shifted for structures and 2×2 shifted for energies, which are extrapolated from a Gaussian smearing of 0.2 eV. Each energy had a search for lower electronic states. rev-vdW-DF2's also tested for a magnet, and the other methods have spin only where it found one. Free molecules and solids were relaxed in rev-vdW-DF2 too, in cells and meshes of their own, and each method has one cutoff for them and the slab. Atoms count as bonded within 1.22 times the sum of their covalent radii plus 0.1 Å, and hollows of different stacking aren't told apart. Wavenumbers are with the slab held still, so by the reduced mass the stretch of a bond to one of its atoms is too low, by up to about half where that atom is much the lighter.", "search": "The learned potential PET-MAD relaxed 112 starts, which were made by docking it at random sites. It then tried 64 changes to the lowest. Another learned potential relaxed 144 more starts. DFT relaxed 5 of the proposed structures.", "known_errors": ["Against 9 binding energies of H, O and small molecules on Ru, Rh and Ir, derived from measurements, the mean absolute error was 0.33 eV (29% of the mean size) in rev-vdW-DF2, 0.49 (43%) in r²SCAN+rVV10, 0.33 (29%) in optB88-vdW and 0.29 (25%) in RPBE. In rev-vdW-DF2, all of them were too strong. RPBE's error is mostly that of NH₃ and two alkanes, which it binds too weakly or not at all. In rev-vdW-DF2, 7 differences between them of over 0.2 eV (0.61 on average) were 25% off, and 100% had the right sign. So rev-vdW-DF2 missed our pass mark (0.2 eV and 25%, with differences under 50% off and 85% right in sign). Trends between faces are barely tested. No measured case had a halogen, a precursor or a large ligand, or was on Mo or a compound.", "In all 26 whole reactions that were checked against tabulated enthalpies (of metal halides, carbonyls and RuO₄), all four methods put the way from the gaseous precursor to the film too far uphill, by a mean 1.6 to 1.9 eV a molecule (47% to 57% of the mean size). Their spread doesn't show this error, and how it's shared among the steps is unknown.", "A random 75 early fragments were searched again, about three times as hard and from another seed. In rev-vdW-DF2 that found a state over 0.1 eV lower (3% of a mean formation energy) in 6 of them, by at most 0.8 eV. The larger ones among them had had about 50 to 65 starts on PET-MAD, where later ones have 112."], "first_starts_that_became_something_else_on_PET-MAD": {"IrH(CH2CH)*": 5, "Ir(CH2CH)* + H*": 1}, "formation_energy_eV": {"reaction": "Ir(solid) + 2 CH4(g) → Ir(C2H4)* + 2 H2(g)", "rev-vdW-DF2": 1.75, "r²SCAN+rVV10": 1.86, "optB88-vdW": 1.71, "RPBE": 2.24, "range": "0.53 eV, 28% of their mean size (0.15 eV without RPBE)", "signs": "agree"}, "in_rev-vdW-DF2": {"bonded": "Ir to 4 Ir and 2 Si", "bonds_to_the_slab_Å": {"Ir1–Si(s)": [2.29, 2.49], "Ir1–Ir(s)": [2.65, 2.76, 2.86, 2.87]}, "own_bonds_Å": {"Ir1–C2": 2.15, "C2–H3": 1.09, "C2–H4": 1.09, "Ir1–C5": 2.16, "C2–C5": 1.42, "C5–H6": 1.09, "C5–H7": 1.09}, "bader_charge_e": -0.54, "bader_charges_e": {"Ir1": -0.44, "C2": -0.13, "H3": 0.03, "H4": 0.03, "C5": -0.1, "H6": 0.03, "H7": 0.04}, "work_function_eV": {"clean": 4.95, "with_it": 4.7}, "d_band_centre_of_the_bonded_atoms_when_clean_eV": -2.11, "largest_move_of_a_slab_atom_Å": 0.36, "wavenumbers_cm-1": "62 83 105 126 137 163 393 475 683 789 854 920 957 1181 1187 1406 1465 3007 3017 3081 3102", "poses_and_their_eV_above_it_on_the_structures_mesh": [["Ir to 4 Ir and 2 Si", 0.0], ["Ir to 4 Ir and 2 Si", 0.09], ["Ir to 4 Ir and 2 Si", 0.11], ["Ir to 2 Ir and 2 Si", 0.28], ["Ir to 4 Ir and 2 Si; C to 1 Si", 0.31]], "structure_Å": "Ir1 0.00 0.00 0.86; C2 -0.45 1.14 2.64; H3 -0.78 2.16 2.44; H4 -1.13 0.54 3.25; C5 0.94 0.83 2.62; H6 1.34 0.04 3.26; H7 1.66 1.61 2.37; Si(s) -0.09 0.09 -1.63; Ir(s) 1.96 1.21 -0.85; Ir(s) -2.37 -0.24 -0.72; Ir(s) -0.35 -2.16 -0.63; Ir(s) -0.65 2.30 -0.50; Si(s) 1.89 -1.15 0.26"}, "run_times": ["a search for a fragment's poses with the learned potential PET-MAD (103 atoms): 525 s on 16 vCPUs (AMD EPYC).", "relaxations with a learned potential, and not DFT (103 atoms): 16 s on one shared H100.", "rev-vdW-DF2 relaxation of a slab, 6 runs (96 to 103 atoms): 55 to 666 s each on 16 vCPUs (AMD EPYC, Intel Xeon).", "rev-vdW-DF2 single point on a slab, with a search for lower electronic states, 3 runs (96 to 103 atoms): 29 to 1,324 s each on 16 vCPUs (AMD EPYC, Intel Xeon).", "r²SCAN+rVV10 single point on a slab, with a search for lower electronic states, 2 runs (96 to 103 atoms): 116 to 126 s each on 16 vCPUs (AMD EPYC).", "optB88-vdW single point on a slab, with a search for lower electronic states, 2 runs (96 to 103 atoms): 31 to 45 s each on 16 vCPUs (AMD EPYC).", "RPBE single point on a slab, with a search for lower electronic states, 2 runs (96 to 103 atoms): 21 to 37 s each on 16 vCPUs (AMD EPYC).", "rev-vdW-DF2 force constants of an adsorbate by finite differences in the DFT code, 2 runs (103 atoms): 384 to 443 s each on 16 vCPUs (AMD EPYC)."]}